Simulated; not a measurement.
{"formula": "Cd2TeSe", "space_group": "I-42d", "property": "point defect", "of": {"defect": "F on Se's site"}, "method": {"name": "r²SCAN+rVV10 supercell at one k-point, searched from several starting structures in PBEsol, corrected for its size, and set against HSE06's band edges", "program": "VASP 6.6.1, with our DFT code for the band edges and the permittivity, and pydefect 0.10.1 for the correction", "known_error": "Twenty donors' levels were 0.15 eV from measured ones on average, but the seven deeper than 0.1 eV were 0.4 off and the worst 1.4; formation energies were 0.5 eV off for Schottky and Frenkel pairs, nearly all in halides, and a like calculation of neutral oxygen vacancies was 0.8 eV off."}, "notes": ["Charges from +1 to −1 were calculated, in a supercell of 48 atoms whose images lie 11.8 Å apart. There, at one mean-value k-point, away from Γ, VASP relaxed nine defect structures with PBEsol, and then, with r²SCAN+rVV10, the best at each charge that the defect held. A relaxation stops, often at its first step in the second functional, once it is predicted to gain under 4 meV more in the first or 8 meV in the second, and that gain is counted. One that runs out of steps may have up to 50 meV left. The size correction (after Kumagai and Oba) uses a static permittivity of 10.3.", "F₂ is taken as no richer than at 1000 K and 1 bar, and all else is at 0 K.", "Only the nearest neighbours are listed, so longer bonds may be left out.", "The remaining notes are on the crystal's structure and ground state.", "Without spin–orbit coupling, a narrow gap in r²SCAN+rVV10 of a compound of Sb, Te, Hg or Tl can be too wide as well as too narrow.", "With spin–orbit coupling a gap in r²SCAN+rVV10 is usually too narrow, so it needn't be nearer the real one than the gap without."], "structure": {"cell": {"a": 6.308, "c": 12.609}, "sites": [["Cd", "8d", 0.2721, 0.25, 0.125], ["Te", "4a", 0, 0, 0], ["Se", "4b", 0, 0, 0.5]], "relaxed_in": "r²SCAN+rVV10", "starting_structure": "a calculated one from the Alexandria database"}, "values": {"host_band_gap_eV": 1.47, "stable_charges": [1, -1], "transition_levels": [{"charges": "+1/-1", "above_valence_band_eV": 1.28, "below_conduction_band_eV": 0.19}], "formation_energy_with_fermi_level_at_valence_band_top_eV": {"+1": 0.17, "-1": 2.73}, "formation_energy_with_fermi_level_in_mid_gap_eV": 0.9, "growth_for_these_energies": {"favours_the_defect": "most", "chemical_potentials_from_elements_at_0_K_eV": {"F": -3.79, "Se": -1.45}, "in_equilibrium_with": ["the phases into which the crystal would decompose, in its place", "elemental Cd", "solid CdTe from the Materials Project", "solid CdF₂ from the Materials Project"]}}, "ground_state": {"method": "r²SCAN+rVV10", "program": "our DFT code", "energy_above_hull_meV_per_atom": 7, "magnetic_order": "none"}, "notes_on_the_results": {"notes": ["Aligned by the mean electrostatic potential, HSE06's valence-band top lies 0.23 eV below r²SCAN+rVV10's, and its conduction-band bottom 0.21 eV above r²SCAN+rVV10's, whose gap is 1.03 eV with the supercell's settings. These values leave out spin–orbit coupling, which narrows the ground state's gap by 0.19 eV. Unless it is said below, a deep level stays put while those edges move, so its depth changes by that edge's shift.", "The level (+1/−1) takes more than one electron at once (negative U), and there the charge 0 lies 0.17 eV higher by a hydrogen-like estimate.", "At a charge of +1, it has 3 Cd at 2.33 to 2.46 Å, where Se had 4 Cd at 2.65 Å (of which 1 Cd is now 3.94 Å away), and lies 0.6 Å off the site. At a charge of −1, it has 2 Cd at 2.20 Å, where Se had 4 Cd at 2.65 Å (of which 2 Cd are now 3.01 to 3.11 Å away), and lies 1.2 Å off the site, and 2 Cd atoms have moved 0.7 to 0.8 Å towards the defect's site.", "These energies put the crystal 7 meV per atom above its competing phases of other formulas, which is within the functional's error, so it is taken as level with them, which narrows the chemical potentials' range or fixes them."]}, "run_times": {"this_property": ["Our DFT code, r²SCAN single point, 2 runs (8 atoms): 8 s (36 k-points) and 12 s (147 k-points) on 4 vCPUs (AMD EPYC).", "Our DFT code, r²SCAN single point with band energies, 3 runs (8 atoms): from 8 s (75 k-points, bands at 4 k-points) to 13 s (36 k-points, bands at 39 k-points) on 4 vCPUs (AMD EPYC), summing to 30 s.", "Our DFT code, HSE06 single point (8 atoms, 75 k-points): 37 s on 16 vCPUs (AMD EPYC).", "Our DFT code, r²SCAN DFPT Γ-point phonons, permittivity and Born charges with their ground state (8 atoms, 5×5×5 k-mesh, 7×7×7 k-mesh for the density and further k-points of its own for the field's response): 2.1 min on 16 vCPUs (AMD EPYC).", "pydefect, finite-size charge corrections, 9 runs: 2 s each on 4 vCPUs, summing to 18 s.", "Its runs, timed or not, include those on the perfect crystal, and any on an element, but not those behind its hull of competing phases."]}}